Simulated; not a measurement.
{"material": "amorphous Hf₇₀Si₃₀ oxide", "nominal_atomic_percent": {"Hf": 23.33, "O": 66.67, "Si": 10.0}, "how_its_cells_were_made": "The learned potential PET-MAD-S 1.6 cooled 6 melts of about 100 atoms (starting temperature 4000 to 4400 K) at 88 to 98 K/ps, with its pressure corrected to DFT's, to 45% of their starting temperature, and then to 300 K in a few ps. VASP, in r²SCAN+rVV10 without spin, then relaxed each glass's atoms and volume at 0 K. Springs kept the hot anions from pairing. So fast a quench leaves more disorder than a real glass has, and the composition may really crystallise or unmix.", "cell": "Number 4 of 6. One cell's values scatter about the glass's.", "atoms_in_the_cell": {"Hf": 23, "O": 66, "Si": 10}, "structure": {"method": "A learned potential's quench, last relaxed in r²SCAN+rVV10 by our DFT code.", "cubic_cell_side_angstrom": 10.695, "positions_angstrom": {"Hf": [[0.68, 5.66, 9.11], [5.95, 8.87, 4.35], [6.81, 7.03, 2.22], [3.4, 6.64, 4.14], [9.6, 3.47, 6.23], [0.49, 0.68, 5.43], [9.65, 9.66, 8.41], [1.57, 1.7, 8.43], [1.82, 0.36, 2.5], [4.13, 6.25, 10.21], [4.71, 6.82, 7.18], [3.48, 10.04, 5.69], [6.49, 1.17, 5.72], [1.47, 6.87, 1.86], [2.15, 3.36, 4.09], [2.16, 3.56, 0.54], [6.11, 4.8, 4.81], [8.34, 6.25, 6.99], [5.9, 4.1, 1.41], [4.63, 1.94, 9.84], [9.35, 4.71, 1.63], [4.75, 1.58, 2.91], [9.02, 8.84, 5.22]], "O": [[3.88, 8.5, 0.34], [8.86, 8.41, 9.76], [7.88, 2.14, 6.86], [4.84, 5.46, 8.61], [8.45, 8.22, 7.1], [7.75, 8.05, 3.79], [2.68, 8.25, 6.54], [0.25, 4.5, 4.86], [5.02, 3.8, 3.2], [10.15, 9.96, 3.85], [2.18, 5.71, 0.21], [7.68, 4.03, 0.34], [5.58, 8.69, 2.23], [0.21, 7.25, 0.29], [0.92, 1.85, 3.79], [4.79, 10.68, 9.69], [0.22, 2.17, 6.9], [6.45, 6.32, 6.34], [4.72, 0.84, 6.58], [6.84, 2.11, 3.93], [5.56, 2.09, 1.11], [9.23, 8.95, 1.6], [2.58, 3.4, 6.06], [3.52, 7.07, 2.13], [10.34, 6.12, 2.81], [8.19, 0.31, 8.68], [9.29, 1.84, 4.82], [4.2, 4.04, 0.14], [0.49, 3.94, 1.47], [2.55, 1.76, 10.32], [2.11, 0.49, 6.76], [7.43, 10.11, 5.37], [5.26, 0.08, 4.24], [0.12, 0.35, 1.51], [5.54, 6.64, 3.88], [3.64, 2.39, 8.06], [1.34, 3.78, 9.26], [2.51, 6.67, 8.54], [1.97, 10.35, 4.39], [8.9, 3.1, 2.58], [0.4, 7.95, 8.2], [10.14, 5.12, 7.5], [7.69, 5.4, 8.66], [5.41, 3.19, 5.99], [0.33, 0.27, 8.98], [8.92, 2.97, 8.94], [4.1, 5.59, 5.65], [3.81, 8.69, 3.92], [6.4, 2.3, 9.03], [1.98, 8.9, 2.01], [3.79, 10.58, 2.05], [8.34, 0.54, 2.57], [8.05, 4.6, 5.58], [5.09, 8.69, 6.14], [1.38, 7.06, 4.25], [7.24, 5.1, 2.82], [9.7, 6.84, 5.32], [4.88, 8.0, 8.91], [2.65, 9.35, 8.88], [2.43, 5.11, 3.09], [3.64, 1.92, 4.63], [10.15, 10.01, 6.44], [9.78, 5.03, 10.23], [5.68, 6.08, 0.8], [8.44, 6.66, 1.04], [2.83, 2.31, 2.23]], "Si": [[7.82, 1.84, 8.47], [4.11, 9.25, 9.62], [3.93, 2.47, 6.36], [1.98, 8.15, 8.0], [0.09, 6.07, 4.4], [9.38, 7.84, 0.43], [8.41, 1.9, 3.45], [9.64, 10.31, 2.32], [8.41, 4.37, 9.62], [3.8, 8.81, 2.06]]}}, "density": {"method": "The volume that VASP's r²SCAN+rVV10 gave after the learned potential's quench.", "known_error": "It was 4% from the measured density (root mean square) in 45 oxide glasses and dense films.", "g_per_cm3": 7.39}, "thermal_conductivity": {"method": "Calculated by the harmonic theory of Allen and Feldman, in r²SCAN+rVV10 without spin, by our plane-wave PAW DFT code. That relaxed the cell's atoms again at its volume, to 0.003 eV/Å, and found its force constants by perturbation theory, at 500 eV and Γ. They were interpolated to 4×4×4 wavevectors, with the long-ranged forces of the Born charges. A mode's diffusivity sums its couplings to the others by the heat flux, and we gave that sum's delta function a Gaussian's standard deviation of 1.3 meV, which is four spacings of the lower half of the modes. The modes have Bose–Einstein statistics, and the structure is frozen at every temperature. Anharmonicity, the long free paths of sound waves, any electrons' heat and a film's interfaces are left out.", "known_error": "It usually reads low, and it failed its check on films. For about 55 bulk oxide glasses at room temperature, it gave a median 0.8 of the measured value, and 0.65 to 1.1 for eight in ten. About a quarter of those were measured as diffusivities, which we multiplied by our own heat capacities. For 19 oxide and nitride films the median was 0.8 too, but that range was 0.5 to 1.6, and it predicted the changes between one laboratory's films no better than assuming none. In–Zn and In–Ga–Zn oxides read 0.45 to 0.75, and no oxide of Hf or Zr could be checked. Other temperatures are nearly unchecked, and the cold values can be much lower still, as Si₃N₄'s was at 100 K.", "at_300_k_w_per_m_k": 0.72, "along_x_y_and_z_at_300_k_w_per_m_k": [0.706, 0.733, 0.721], "by_temperature_w_per_m_k": {"100 K": 0.352, "150 K": 0.486, "200 K": 0.589, "250 K": 0.665, "300 K": 0.72, "400 K": 0.791, "500 K": 0.831, "600 K": 0.856}}, "dielectric_response": {"method": "Perturbation theory in r²SCAN+rVV10 by our DFT code, on a shifted 2×2×2 mesh, with the ions' part from the harmonic modes at Γ. One soft mode can dominate that part in a cell.", "known_error": "These weren't themselves checked against measurements. In 356 oxide cells both constants were a median 2% above those of a method in VASP, whose static constant erred by about 25% against measured oxides. That one was 1.6 to 1.8 times too high for five of nine films with much La or Zr, and only 0.4 to 0.6 of the four highest measured constants, those of Nb₂O₅, SrTa₂O₆, LaLuO₃ and a bismuth borate.", "electronic_dielectric_constant": 3.73, "static_dielectric_constant": 15.4, "mean_born_charges_e": {"Hf": 4.86, "O": -2.23, "Si": 3.55}}, "run_times": ["r²SCAN+rVV10 relaxation, perturbation theory with a field and Allen–Feldman sums in our DFT code (99 atoms): 707 s on 16 vCPUs (AMD EPYC)."]}